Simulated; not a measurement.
{"formula": "Ta10Nb3", "space_group": "P-1", "property": "electric field gradients and quadrupole couplings", "method": {"name": "r²SCAN", "program": "dft", "known_error": "In our tests on 74 crystals, 83 quadrupole couplings of various elements lay typically 10% from the measured ones, and within 25% four times in five, though small ones can be far off."}, "notes": ["The gradients are for atoms at rest. Vzz is the tensor's principal value of largest size. A coupling is the size of eQVzz/h, for the isotope's tabulated quadrupole moment Q (Stone, IAEA, INDC(NDS)-0833, 2021). A site's number counts its element's sites in the structure's order.", "Spin–orbit coupling is left out, which can move the gradients at and beside Ta. In our tests it moved some heavy elements' by next to nothing, and Bi's in Bi₂Se₃ by over half."], "caution": "Some of these results are doubtful; see the notes after them.", "values": {"sites": {"Ta1": {"Vzz_1e21_V_per_m2": 2.47, "asymmetry": 0.73, "isotope": "181Ta", "quadrupole_coupling_size_MHz": 190, "highest_NQR_line_MHz": 38.3}, "Ta2": {"Vzz_1e21_V_per_m2": 2.67, "asymmetry": 0.4, "isotope": "181Ta", "quadrupole_coupling_size_MHz": 205, "highest_NQR_line_MHz": 43.2}, "Ta3": {"Vzz_1e21_V_per_m2": -2.08, "asymmetry": 0.39, "isotope": "181Ta", "quadrupole_coupling_size_MHz": 159, "highest_NQR_line_MHz": 33.6}, "Ta4": {"Vzz_1e21_V_per_m2": 1.51, "asymmetry": 0.94, "isotope": "181Ta", "quadrupole_coupling_size_MHz": 116, "highest_NQR_line_MHz": 22.4}, "Ta5": {"Vzz_1e21_V_per_m2": -2.66, "asymmetry": 0.5, "isotope": "181Ta", "quadrupole_coupling_size_MHz": 204, "highest_NQR_line_MHz": 42.5}, "Nb1": {"Vzz_1e21_V_per_m2": 2.28, "asymmetry": 0.6, "Vzz_axis": "towards a neighbouring Nb", "isotope": "93Nb", "quadrupole_coupling_size_MHz": 17.7, "highest_NQR_line_MHz": 2.86}, "Nb2": {"Vzz_1e21_V_per_m2": -1.63, "asymmetry": 0.56, "Vzz_axis": "at 82° to its shortest bond (to Nb)", "isotope": "93Nb", "quadrupole_coupling_size_MHz": 12.6, "highest_NQR_line_MHz": 2.05}}}, "structure": {"cell": {"a": 5.472, "b": 5.479, "c": 8.105, "alpha": 104.29, "beta": 89.93, "gamma": 95.26}, "sites": [["Ta", "2i", 0.0754, 0.8465, 0.3083], ["Ta", "2i", 0.1547, 0.6908, 0.6143], ["Ta", "2i", 0.3133, 0.3828, 0.2292], ["Ta", "2i", 0.3852, 0.2294, 0.5359], ["Ta", "2i", 0.4567, 0.0838, 0.8467], ["Nb", "1a", 0, 0, 0], ["Nb", "2i", 0.2254, 0.5443, 0.9232]], "relaxed_in": "r²SCAN", "starting_structure": "a guess, made by putting other elements into another crystal's structure, and relaxing or resizing it with learned potentials"}, "ground_state": {"method": "r²SCAN", "program": "dft", "energy_above_hull_meV_per_atom": 5, "magnetic_order": "none"}, "notes_on_the_results": {"notes": ["At Nb2, a coarser mesh of k-points changes the gradient by 6%.", "By Löwdin's projections, Nb1's d orbitals hold 4.45 electrons, and dxy + dx²−y² − (dxz + dyz)/2 − dz² is 0.00, with z along the axis of Vzz; Nb2's d orbitals hold 4.45 electrons, and dxy + dx²−y² − (dxz + dyz)/2 − dz² is 0.00, with z along the axis of Vzz. These counts move charge from anions to cations, so they compare only between sites with like neighbours, and to about 0.03 electron. A positive imbalance makes Vzz more positive, but uneven p orbitals, which aren't counted, often outweigh it.", "At Ta1, Ta2, Ta3, Ta4 and Ta5, a coarser mesh of k-points may change the gradient by up to a quarter, or by 0.04 × 10²¹ V/m² where it is small.", "Where the asymmetry is near 1, Vzz's sign and axis say little."]}, "run_times": {"this_property": ["r²SCAN single point with electric field gradients, 2 runs (13 atoms): 19 s (400 k-points) and 37 s (840 k-points) on 16 vCPUs.", "r²SCAN single point (13 atoms, 400 k-points): 32 s on 16 vCPUs (AMD EPYC).", "Together these used 23 vCPU-minutes."]}}